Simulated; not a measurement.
{"formula": "CaIn2O4", "space_group": "Fd-3m", "property": "point defect", "of": {"defect": "Ni on In's site"}, "method": {"name": "HSE06 supercell at one k-point, with the atoms held where r²SCAN left them after a search in PBEsol, and corrected for its size", "program": "VASP 6.6.1, with our DFT code for the band gap and the permittivities, and pydefect 0.10.1 for the correction", "known_error": "Twelve levels of V to Ni in five semiconductors, none an oxide or halide, lay 0.2 eV too near the valence band on average and up to 0.75."}, "notes": ["Where Ni has a partly filled d or f shell, its levels are less sure, since its structures and spins come from semilocal functionals, and a hybrid too can misplace such a shell.", "Only the nearest neighbours are listed, so longer bonds may be left out.", "The remaining notes are on the crystal's structure and ground state.", "The gap in r²SCAN is typically 20 to 30% too narrow, by our tests."], "caution": "Some of these results are doubtful; see the notes after them.", "values": {"host_band_gap_eV": 3.56, "stable_charges": [1, 0, -1], "transition_levels": [{"charges": "+1/0", "above_valence_band_eV": 1.27, "below_conduction_band_eV": 2.3}, {"charges": "0/-1", "above_valence_band_eV": 1.77, "below_conduction_band_eV": 1.79}]}, "structure": {"origin_choice": 2, "cell": {"a": 9.28}, "sites": [["Ca", "8a", 0.125, 0.125, 0.125], ["In", "16d", 0.5, 0.5, 0.5], ["O", "32e", 0.264, 0.264, 0.264]], "relaxed_in": "r²SCAN", "starting_structure": "a calculated one from the Materials Project"}, "ground_state": {"method": "r²SCAN", "program": "our DFT code", "energy_above_hull_meV_per_atom": 16, "magnetic_order": "none"}, "notes_on_the_results": {"notes": ["Charges from +1 to −3 were calculated, in a supercell of 84 atoms whose images lie 11.4 Å apart. There, at one mean-value k-point, away from Γ, VASP relaxed 23 defect structures with PBEsol, and then, with r²SCAN, the best at each charge that the defect held. A relaxation stops, often at its first step in the second functional, once it is predicted to gain under 4 meV more in the first or 8 meV in the second, and that gain is counted. One that runs out of steps may have up to 50 meV left. The size correction (after Kumagai and Oba) uses a static permittivity of 9.3.", "VASP then ran HSE06 on three of the defect's structures and on the perfect cell, with the atoms held. Those are the states that were stable in r²SCAN or might become so, with any other spin that lay lowest in PBEsol but that neither of the two could hold, and the hybrid hasn't tested any other charge. The valence-band top is the perfect cell's highest level, moved by r²SCAN's step from its k-point to the true top, and the gap of 3.6 eV is HSE06's by our DFT code.", "As the Fermi level rises through the gap, the defect's charge goes from +1 to 0, then −1. (+1/0) lies 1.27 eV above the valence-band top and 2.30 eV below the conduction-band bottom. (0/−1) lies 1.77 eV above the valence-band top and 1.79 eV below the conduction-band bottom.", "Counting from the valence-band top, the study from r²SCAN's energies, in the same gap, has (+1/0) at 1.84 eV; (0/−1) at 2.32 eV.", "At a charge of −1, with two unpaired electrons and 88% of the atoms' spin on one Ni, it has 6 O at 2.14 Å, where In had 6 O at 2.20 Å. At a charge of 0, with one unpaired electron and 77% of the atoms' spin on one Ni, it has 6 O at 1.94 to 2.17 Å, where In had 6 O at 2.20 Å. At a charge of +1, it has 6 O at 1.92 Å, where In had 6 O at 2.20 Å.", "HSE06 often makes so wide a gap too narrow, by a few tenths of an eV or, in the widest, by over 2 eV, so levels may lie further from one edge or both than is given, and one just inside the true gap may be missed.", "The remaining notes are on the crystal's structure and ground state.", "The crystal lies 16 meV per atom above another structure of this formula, one built by analogy with a form of SrIn₂O₄, in space group Pnma."]}, "run_times": {"this_property": ["Our DFT code, r²SCAN single point (14 atoms, 4×4×4 k-mesh): 6 s on 4 vCPUs (Intel Xeon).", "Our DFT code, HSE06 single point with band energies (14 atoms, 4×4×4 k-mesh, bands at 1 k-point): 21 s on 16 vCPUs (Intel Xeon).", "Our DFT code, r²SCAN single point with band energies (14 atoms, 5×5×5 k-mesh, bands at 4 k-points): 4 s on 4 vCPUs (Intel Xeon 6975P-C).", "Our DFT code, r²SCAN DFPT Γ-point phonons, permittivity and Born charges with their ground state (14 atoms, 4×4×4 k-mesh, further k-points of its own for the field's response): 55 s on 4 vCPUs (Intel Xeon 6975P-C).", "pydefect, finite-size charge corrections, 23 runs: 2 to 4 s each on 4 vCPUs (AMD EPYC), summing to 64 s.", "Its runs, timed or not, include those on the perfect crystal, and the semilocal search for the defect's structures."]}}